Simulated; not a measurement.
{"formula": "Mg2ZrRh2", "space_group": "Cmmm", "property": "relaxed structure and formation energy", "method": {"name": "r²SCAN", "program": "dft", "known_error": "On alloys and other crystals with few anions or none in our tests, it missed measured formation enthalpies by 0.05 eV per atom and volumes by 1.5% on average. Its competing phases and elements may have used any of our builds. Put on one zero, their energies agreed within 0.13 meV per atom in nine of ten, but about one magnetic run in fifty ended in another state."}, "notes": ["A learned potential took the relaxation's first steps, and DFT finished it. No distortion of lower symmetry was looked for, except any that an order of spins or orbitals brings, so the crystal may be unstable against one.", "The hull is built from a list of measured and predicted phases of these elements, in the same method. Most of those were relaxed by a learned potential and then loosely by DFT, which in a few left the potential's cell as it was.", "In our tests the cohesive energies of 22 transition metals missed by 0.4 eV per atom on average, and a compound carries its elements' errors in proportion.", "The states at the Fermi level are averaged over about 0.1 eV.", "The formation energy is relative to hcp Mg, ω-Zr (lower in r²SCAN than its usual form) and fcc Rh.", "Our list of phases has no other structure of this formula, so none was compared."], "structure": {"cell": {"a": 3.202, "b": 18.403, "c": 3.166}, "sites": [["Mg", "4i", 0, 0.1735, 0], ["Zr", "2a", 0, 0, 0], ["Rh", "4j", 0, 0.4134, 0.5]], "relaxed_in": "r²SCAN", "before_relaxation": {"source": "a calculated one from the Alexandria database", "space_group": "Cmmm", "cell": {"a": 3.264, "b": 18.102, "c": 3.198}, "sites": [["Mg", "4i", 0, 0.1749, 0], ["Zr", "2a", 0, 0, 0], ["Rh", "4j", 0, 0.4121, 0.5]]}}, "values": {"formation_energy_eV_per_atom": -0.588, "energy_above_hull_meV_per_atom": 92, "cohesive_energy_eV_per_atom": 4.59, "band_gap_eV": 0.0, "states_at_fermi_level_per_eV_per_atom": 0.42, "unenhanced_sommerfeld_coefficient_mJ_per_K2_per_mol_of_atoms": 0.99, "density_g_per_cm3": 6.15, "volume_Å3_per_atom": 18.65, "magnetic_order": "none", "dimensions_of_bonding": 3, "is_polar": false, "nearest_neighbours_Å": {"Mg–Rh": 2.76, "Zr–Rh": 2.76}, "neighbours": {"Mg": "4 Rh at 2.76 Å, 6 Mg (2 at 3.17, 2 at 3.20 and 2 at 3.24 Å) and 1 Zr at 3.19 Å", "Zr": "8 Rh at 2.76 Å, 4 Zr (2 at 3.17 and 2 at 3.20 Å) and 2 Mg at 3.19 Å", "Rh": "4 Zr at 2.76 Å, 4 Mg at 2.76 Å and 5 Rh (2 at 3.17, 1 at 3.19 and 2 at 3.20 Å)"}, "lowest_mixture_of_other_formulas": [{"formula": "MgZrRh2", "space_group": "Fm-3m", "share_of_atoms": 0.673, "formation_energy_eV_per_atom": -0.85, "structure_is_from": "the Materials Project"}, {"formula": "Mg44Rh7", "space_group": "F-43m", "share_of_atoms": 0.232, "formation_energy_eV_per_atom": -0.228, "structure_is_from": "the Materials Project"}, {"formula": "MgZrRh", "space_group": "Pnma", "share_of_atoms": 0.096, "formation_energy_eV_per_atom": -0.582, "structure_is_by_analogy": true}], "energy_above_that_mixture_meV_per_atom": 92}, "notes_on_the_results": {"notes": ["No lower state came from starting with parallel or opposed spins."]}, "run_times": {"relaxation_and_ground_state": ["The learned potential PET-MAD, first guess at the structure, which DFT may not use (5 atoms): 13 s on 4 vCPUs (AMD EPYC).", "r²SCAN single point, 10 runs: from 5 s (5 atoms, 336 k-points, light settings) to 25 s (5 atoms, 336 k-points, spin-polarised, light settings) on 4 vCPUs, summing to 2.0 min.", "r²SCAN single point, 3 runs (10 atoms, spin-polarised, light settings): from 9 s (240 k-points) to 10 s (168 k-points) on 16 vCPUs (AMD EPYC), summing to 28 s.", "r²SCAN relaxation (5 atoms, 384 k-points, 5 steps): 10 s on 4 vCPUs (AMD EPYC).", "r²SCAN relaxation (5 atoms, 960 k-points, 5 steps): 10 s on 16 vCPUs (AMD EPYC).", "r²SCAN single point with band energies (5 atoms, 528 k-points, bands at 398 k-points): 11 s on 4 vCPUs (AMD EPYC).", "Together these used 20 vCPU-minutes."]}}